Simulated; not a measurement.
{"formula": "CsRbNaF3", "space_group": "P2_1/m", "property": "effective masses", "method": {"name": "r²SCAN without spin–orbit coupling or phonons, as the bare bands' conductivity masses, averaged over each edge's carriers at 300 K", "program": "The DFT code and BoltzTraP2 26.3.1", "known_error": "We have no test on bands as narrow as its holes', whose masses depend strongly on the functional, and whose real carriers often hop as small polarons, while in our tests the electrons' masses of 12 semiconductors were 8% off HSE06's."}, "notes": ["A carrier's mass is the harmonic mean over directions.", "The distance to the next band is the least at one k-point, among the states within 0.1 eV of the edge.", "The remaining notes are on the crystal's structure and ground state.", "The gap of a halide in r²SCAN is typically 25 to 35% too narrow, by our tests."], "values": {"electron_mass_mₑ": 0.5, "electron_masses_by_direction_mₑ": {"at 10° from the normal to the ab plane": 0.45, "at 10° from a": 0.52, "along b": 0.53}, "electron_density_of_states_mass_mₑ": 0.49, "effective_density_of_conduction_states_at_300_K_per_cm3": 8.7e+18, "conduction_bottom_at": "Γ", "distance_to_the_next_conduction_band_eV": 0.89, "hole_mass_mₑ": 6.0, "hole_masses_by_direction_mₑ": {"at 2° from a": 3.0, "along b": 7.1, "at 2° from the normal to the ab plane": 34}, "hole_density_of_states_mass_mₑ": 6.5, "effective_density_of_valence_states_at_300_K_per_cm3": 4.1e+20, "valence_top_at": "Γ", "distance_to_the_next_valence_band_eV": 0.0}, "structure": {"cell": {"a": 6.604, "b": 3.992, "c": 9.428, "beta": 102.44}, "sites": [["Cs", "2e", 0.1538, 0.25, 0.1755], ["Rb", "2e", 0.7372, 0.25, 0.4424], ["Na", "2e", 0.3787, 0.25, 0.8645], ["F", "2e", 0.0715, 0.25, 0.6872], ["F", "2e", 0.5424, 0.25, 0.6777], ["F", "2e", 0.6876, 0.25, 0.0394]], "relaxed_in": "r²SCAN", "starting_structure": "a calculated one from the Alexandria database"}, "ground_state": {"method": "r²SCAN", "program": "dft", "energy_above_hull_meV_per_atom": 32, "magnetic_order": "none"}, "run_times": {"this_property": ["r²SCAN single point with band energies, 5 runs (12 atoms, 36 k-points): from 8 s (bands at 72 k-points) to 17 s (bands at 320 k-points) on 16 vCPUs (Intel Xeon), summing to 51 s.", "BoltzTraP2, band interpolation and Boltzmann transport (12 atoms, 13 bands, 423 irreducible k-points): 7 s on 4 vCPUs (AMD EPYC).", "Together these used 14 vCPU-minutes."]}}